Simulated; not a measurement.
{"material": "CuPd(110) on O-ended PtCoO₂(01−11) (delafossite structure)", "family": "metal films on metallic oxides", "design": {"metal": "CuPd(110)", "substrate": "PtCoO2(01-11):O"}, "interface": "CuPd(110) on O-ended PtCoO₂(01−11) (delafossite structure)", "metal_structure": "caesium chloride", "model": "A clean film on a clean face, at 0 K. It is strained to a common cell with at least six of its atoms to a layer, and never to a smaller one or a multiple of that, even where the two lattices match, so it usually meets the face at many different sites. The work of adhesion is the work to part them, or twice the metal's surface energy if that is less. The contact angle follows from it by the Young–Dupré equation.", "method": "r²SCAN+rVV10 with PAW at 450 eV, in the DFT code. The learned potential PET-MAD searched for the face's reconstruction and the film's placing, and DFT relaxed the lowest that it found, with the ceramic's lower half held and the film's outer layers rigid. There is no dipole correction. Each material's crystal and surface energy, and an insulator's band edges, were calculated once beforehand, and aren't among this design's timed runs.", "check_against_measurements": {"summary": "No measurement of wetting was found for these crystals, so the values are unchecked. On insulating oxides and halides, the same method's changes were 0.73 J/m² off, against 0.84 for predicting none.", "properties": {}}, "known_limit": "There is no Hubbard U, and no spin unless the metal is a magnet, so the oxide's metal ions at the cut face may be poorly described.", "warnings": ["This face's ending names its highest atoms, or an ionic crystal's highest cation, which needn't make up its whole outer plane.", "The film is perfectly ordered, and none of its elements is let gather at a face. Its contact angle is only formal.", "To fit the cell, the film is strained by over 7% in one direction, far more than a thick film would hold. The work to part is that strained film's, while the metal's surface energy, which sets the contact angle and caps the work of adhesion, is the unstrained one."], "caution": "Some of these results are doubtful; see the notes after them.", "work_of_adhesion_J_per_m2": 2.35, "work_to_part_J_per_m2": 2.35, "work_to_part_before_sides_relax_J_per_m2": 2.76, "work_to_part_by_PET_MAD_J_per_m2": 2.07, "contact_angle_degrees": 78, "metal_surface_energy_J_per_m2": 1.95, "ceramic_surface_energy_mean_of_both_faces_J_per_m2": 2.37, "first_layer_above_highest_ceramic_atom_angstrom": 1.43, "first_layer_to_nearest_ceramic_atom": {"Cu–Co": {"least_angstrom": 2.67, "mean_angstrom": 3.25}, "Cu–O": {"least_angstrom": 1.9, "mean_angstrom": 2.5}, "Cu–Pt": {"least_angstrom": 2.53, "mean_angstrom": 2.98}, "Pd–Co": {"least_angstrom": 2.6, "mean_angstrom": 3.23}, "Pd–O": {"least_angstrom": 2.01, "mean_angstrom": 2.54}, "Pd–Pt": {"least_angstrom": 2.62, "mean_angstrom": 2.99}}, "in_the_top_angstrom_of_a_cell_of_the_bare_face": "3 O, 1 Pt and 1 Co", "area_angstrom2": 100.8, "film_principal_strains": [0.0955, -0.0753], "angle_as_laid_between_film_shortest_in_plane_bond_and_face_shortest_repeat_degrees": 0.0, "k_mesh": [5, 2, 1], "crystals": ["PtCoO₂ is indexed in R-3m, with a = 2.811 Å, c = 17.763 Å, as DFT relaxed it. It started from the Materials Project's entry mp-19210, which PET-MAD relaxed first.", "CuPd is indexed in Pm-3m, with a = 2.966 Å, as DFT relaxed it. It started from the Crystallography Open Database's entry 9008813, which PET-MAD relaxed first."], "structure_relaxed_by_PET_MAD": {"cell_angstrom": [[0.439, -5.606, 0.0], [17.765, 2.803, 0.0], [0.0, 0.0, 27.304]], "elements": ["Co", "Co", "O", "O", "Pt", "Pt", "O", "O", "Co", "Co", "O", "O", "Pt", "Pt", "O", "O", "Co", "Co", "O", "O", "Pt", "Pt", "O", "O", "Co", "Co", "O", "O", "Pt", "Pt", "O", "O", "Co", "Co", "O", "O", "Pt", "Pt", "O", "O", "Co", "Co", "O", "O", "Pt", "Pt", "O", "O", "Co", "Co", "O", "O", "Pt", "Pt", "O", "O", "Co", "Co", "O", "O", "Pt", "Pt", "O", "O", "Co", "Co", "O", "O", "Pt", "Pt", "O", "O", "Co", "Co", "O", "O", "Pt", "Pt", "O", "O", "Co", "Co", "O", "O", "Pt", "Pt", "O", "O", "Pd", "Pd", "Pd", "Pd", "Pd", "Pd", "Pd", "Pd", "Cu", "Cu", "Cu", "Cu", "Cu", "Cu", "Cu", "Cu", "Pd", "Pd", "Pd", "Pd", "Pd", "Pd", "Pd", "Pd", "Cu", "Cu", "Cu", "Cu", "Cu", "Cu", "Cu", "Cu", "Pd", "Pd", "Pd", "Pd", "Pd", "Pd", "Pd", "Pd", "Cu", "Cu", "Cu", "Cu", "Cu", "Cu", "Cu", "Cu", "Pd", "Pd", "Pd", "Pd", "Pd", "Pd", "Pd", "Pd", "Cu", "Cu", "Cu", "Cu", "Cu", "Cu", "Cu", "Cu"], "positions_angstrom": [[9.431, -3.489, 5.5], [9.211, -0.686, 5.5], [14.099, 1.105, 5.539], [14.318, -1.698, 5.539], [12.17, 0.954, 5.855], [12.39, -1.849, 5.855], [10.164, 0.798, 6.032], [10.384, -2.005, 6.032], [15.411, -3.022, 6.208], [15.191, -0.22, 6.208], [2.602, -4.026, 6.358], [2.383, -1.223, 6.358], [0.674, -4.178, 6.679], [0.455, -1.375, 6.679], [16.217, 1.271, 6.847], [16.437, -1.532, 6.847], [3.262, 0.256, 7.014], [3.482, -2.547, 7.014], [8.669, -3.55, 7.162], [8.45, -0.747, 7.162], [6.712, -3.704, 7.443], [6.492, -0.901, 7.443], [4.732, -3.859, 7.647], [4.512, -1.056, 7.647], [9.426, 0.739, 7.807], [9.646, -2.063, 7.807], [14.764, -3.073, 7.95], [14.544, -0.27, 7.95], [12.799, -3.226, 8.217], [12.579, -0.424, 8.217], [10.829, -3.38, 8.471], [10.61, -0.578, 8.471], [15.505, 1.216, 8.6], [15.725, -1.587, 8.6], [2.624, 0.206, 8.758], [2.844, -2.597, 8.758], [0.658, 0.052, 9.023], [0.878, -2.751, 9.023], [16.894, -2.905, 9.287], [16.674, -0.103, 9.287], [4.023, -3.915, 9.418], [3.803, -1.112, 9.418], [8.696, 0.682, 9.549], [8.916, -2.121, 9.549], [6.727, 0.527, 9.82], [6.947, -2.275, 9.82], [4.757, 0.374, 10.117], [4.975, -2.432, 10.122], [10.081, -3.443, 10.235], [9.863, -0.639, 10.234], [14.737, 1.169, 10.331], [14.953, -1.634, 10.331], [12.769, 1.003, 10.625], [12.986, -1.801, 10.628], [10.803, 0.845, 10.926], [11.018, -1.963, 10.926], [16.119, -2.949, 10.99], [15.898, -0.146, 10.994], [3.318, -3.966, 11.174], [3.098, -1.168, 11.169], [1.316, -4.114, 11.321], [1.098, -1.316, 11.32], [16.858, 1.343, 11.616], [17.074, -1.464, 11.621], [4.061, 0.32, 11.934], [4.277, -2.486, 11.95], [9.345, -3.505, 11.98], [9.121, -0.711, 11.968], [7.385, -3.65, 12.279], [7.156, -0.856, 12.235], [5.452, -3.803, 12.612], [5.235, -1.003, 12.573], [10.035, 0.77, 12.689], [10.29, -2.024, 12.686], [15.343, -2.991, 12.732], [15.123, -0.185, 12.743], [13.374, -3.206, 13.05], [13.168, -0.385, 13.087], [11.39, -3.365, 13.383], [11.189, -0.547, 13.318], [16.108, 1.315, 13.367], [16.328, -1.496, 13.364], [3.19, 0.242, 13.509], [3.438, -2.526, 13.575], [1.284, 0.11, 13.581], [1.52, -2.656, 13.602], [17.519, -2.807, 13.904], [17.308, -0.008, 13.81], [10.829, -6.355, 15.243], [12.803, -2.123, 15.486], [15.096, -3.729, 15.449], [17.527, -5.286, 15.8], [19.55, -1.276, 15.802], [21.987, -2.544, 15.456], [24.23, -3.872, 14.838], [26.319, -2.141, 14.6], [10.604, -3.469, 15.241], [12.939, -4.904, 15.448], [15.303, -6.404, 15.486], [17.226, -2.379, 15.742], [19.826, -3.997, 15.746], [21.741, 0.244, 15.404], [23.946, -0.968, 14.789], [26.504, -5.103, 14.915], [8.808, -0.806, 17.31], [11.305, -4.598, 17.491], [13.7, -6.064, 17.614], [15.684, -2.011, 17.642], [18.236, -3.616, 17.721], [20.715, -5.231, 17.714], [22.596, -1.023, 17.536], [24.821, -2.257, 17.047], [11.543, -7.554, 17.508], [13.496, -3.343, 17.599], [15.916, -4.817, 17.641], [17.997, -0.904, 17.733], [20.573, -2.538, 17.674], [22.9, -3.869, 17.488], [24.564, 0.48, 17.057], [9.043, -3.454, 17.218], [10.522, -5.968, 19.707], [12.468, -2.114, 19.707], [14.853, -3.866, 19.707], [17.239, -5.618, 19.707], [19.185, -1.764, 19.707], [21.57, -3.516, 19.707], [23.955, -5.267, 19.707], [25.901, -1.414, 19.707], [10.302, -3.165, 19.707], [12.688, -4.917, 19.707], [15.073, -6.669, 19.707], [17.019, -2.815, 19.707], [19.404, -4.566, 19.707], [21.35, -0.713, 19.707], [23.736, -2.464, 19.707], [26.121, -4.216, 19.707], [9.11, -2.289, 21.804], [11.495, -4.041, 21.804], [13.88, -5.793, 21.804], [15.826, -1.939, 21.804], [18.212, -3.691, 21.804], [20.597, -5.442, 21.804], [22.543, -1.589, 21.804], [24.928, -3.34, 21.804], [11.715, -6.844, 21.804], [13.66, -2.99, 21.804], [16.046, -4.742, 21.804], [17.992, -0.888, 21.804], [20.377, -2.64, 21.804], [22.763, -4.391, 21.804], [24.708, -0.538, 21.804], [9.329, -5.092, 21.804]]}, "structure_relaxed_by_DFT": {"cell_angstrom": [[0.439, -5.606, 0.0], [17.765, 2.803, 0.0], [0.0, 0.0, 27.304]], "elements": ["Co", "Co", "O", "O", "Pt", "Pt", "O", "O", "Co", "Co", "O", "O", "Pt", "Pt", "O", "O", "Co", "Co", "O", "O", "Pt", "Pt", "O", "O", "Co", "Co", "O", "O", "Pt", "Pt", "O", "O", "Co", "Co", "O", "O", "Pt", "Pt", "O", "O", "Co", "Co", "O", "O", "Pt", "Pt", "O", "O", "Co", "Co", "O", "O", "Pt", "Pt", "O", "O", "Co", "Co", "O", "O", "Pt", "Pt", "O", "O", "Co", "Co", "O", "O", "Pt", "Pt", "O", "O", "Co", "Co", "O", "O", "Pt", "Pt", "O", "O", "Co", "Co", "O", "O", "Pt", "Pt", "O", "O", "Pd", "Pd", "Pd", "Pd", "Pd", "Pd", "Pd", "Pd", "Cu", "Cu", "Cu", "Cu", "Cu", "Cu", "Cu", "Cu", "Pd", "Pd", "Pd", "Pd", "Pd", "Pd", "Pd", "Pd", "Cu", "Cu", "Cu", "Cu", "Cu", "Cu", "Cu", "Cu", "Pd", "Pd", "Pd", "Pd", "Pd", "Pd", "Pd", "Pd", "Cu", "Cu", "Cu", "Cu", "Cu", "Cu", "Cu", "Cu", "Pd", "Pd", "Pd", "Pd", "Pd", "Pd", "Pd", "Pd", "Cu", "Cu", "Cu", "Cu", "Cu", "Cu", "Cu", "Cu"], "positions_angstrom": [[9.431, -3.489, 5.5], [9.211, -0.686, 5.5], [14.099, 1.105, 5.539], [14.318, -1.698, 5.539], [12.17, 0.954, 5.855], [12.39, -1.849, 5.855], [10.164, 0.798, 6.032], [10.384, -2.005, 6.032], [15.411, -3.022, 6.208], [15.191, -0.22, 6.208], [2.602, -4.026, 6.358], [2.383, -1.223, 6.358], [0.674, -4.178, 6.679], [0.455, -1.375, 6.679], [16.217, 1.271, 6.847], [16.437, -1.532, 6.847], [3.262, 0.256, 7.014], [3.482, -2.547, 7.014], [8.669, -3.55, 7.162], [8.45, -0.747, 7.162], [6.712, -3.704, 7.443], [6.492, -0.901, 7.443], [4.732, -3.859, 7.647], [4.512, -1.056, 7.647], [9.426, 0.739, 7.807], [9.646, -2.063, 7.807], [14.764, -3.073, 7.95], [14.544, -0.27, 7.95], [12.799, -3.226, 8.217], [12.579, -0.424, 8.217], [10.829, -3.38, 8.471], [10.61, -0.578, 8.471], [15.505, 1.216, 8.6], [15.725, -1.587, 8.6], [2.624, 0.206, 8.758], [2.844, -2.597, 8.758], [0.658, 0.052, 9.023], [0.878, -2.751, 9.023], [16.894, -2.905, 9.287], [16.674, -0.103, 9.287], [4.023, -3.915, 9.418], [3.803, -1.112, 9.418], [8.696, 0.682, 9.549], [8.916, -2.121, 9.549], [6.727, 0.527, 9.82], [6.947, -2.275, 9.82], [4.765, 0.375, 10.112], [4.982, -2.431, 10.116], [10.081, -3.443, 10.239], [9.864, -0.639, 10.236], [14.726, 1.163, 10.328], [14.943, -1.64, 10.329], [12.759, 0.999, 10.616], [12.977, -1.804, 10.624], [10.804, 0.844, 10.919], [11.018, -1.964, 10.924], [16.111, -2.955, 10.989], [15.891, -0.153, 10.988], [3.31, -3.971, 11.168], [3.092, -1.171, 11.163], [1.314, -4.117, 11.332], [1.095, -1.318, 11.321], [16.86, 1.335, 11.596], [17.076, -1.469, 11.607], [4.063, 0.314, 11.929], [4.28, -2.49, 11.947], [9.343, -3.5, 11.97], [9.124, -0.706, 11.959], [7.378, -3.648, 12.252], [7.152, -0.862, 12.209], [5.451, -3.809, 12.634], [5.234, -1.009, 12.595], [10.026, 0.776, 12.69], [10.278, -2.019, 12.688], [15.339, -3.0, 12.711], [15.123, -0.197, 12.714], [13.362, -3.21, 13.001], [13.15, -0.385, 13.022], [11.394, -3.358, 13.362], [11.184, -0.543, 13.313], [16.101, 1.301, 13.341], [16.321, -1.506, 13.35], [3.188, 0.232, 13.486], [3.446, -2.541, 13.561], [1.276, 0.093, 13.557], [1.517, -2.668, 13.571], [17.511, -2.823, 13.876], [17.304, -0.019, 13.797], [10.826, -6.338, 15.224], [12.804, -2.107, 15.418], [15.099, -3.694, 15.415], [17.529, -5.303, 15.765], [19.567, -1.291, 15.764], [21.989, -2.566, 15.414], [24.232, -3.892, 14.844], [26.321, -2.131, 14.586], [10.609, -3.461, 15.219], [12.954, -4.89, 15.381], [15.293, -6.371, 15.452], [17.233, -2.394, 15.704], [19.835, -4.016, 15.695], [21.745, 0.232, 15.385], [23.954, -0.98, 14.792], [26.515, -5.107, 14.865], [8.816, -0.792, 17.258], [11.311, -4.582, 17.429], [13.703, -6.049, 17.546], [15.691, -1.996, 17.59], [18.244, -3.607, 17.659], [20.727, -5.231, 17.649], [22.61, -1.034, 17.467], [24.841, -2.256, 17.021], [11.541, -7.544, 17.457], [13.493, -3.322, 17.531], [15.924, -4.804, 17.584], [18.011, -0.892, 17.68], [20.582, -2.541, 17.626], [22.926, -3.892, 17.425], [24.599, 0.468, 17.036], [9.052, -3.431, 17.171], [10.52, -5.975, 19.624], [12.466, -2.121, 19.624], [14.851, -3.873, 19.624], [17.236, -5.625, 19.624], [19.182, -1.771, 19.624], [21.568, -3.522, 19.624], [23.953, -5.274, 19.624], [25.899, -1.42, 19.624], [10.3, -3.172, 19.624], [12.685, -4.924, 19.624], [15.071, -6.676, 19.624], [17.016, -2.822, 19.624], [19.402, -4.574, 19.624], [21.348, -0.72, 19.624], [23.733, -2.471, 19.624], [26.119, -4.223, 19.624], [9.107, -2.296, 21.721], [11.493, -4.048, 21.721], [13.878, -5.8, 21.721], [15.824, -1.946, 21.721], [18.209, -3.698, 21.721], [20.595, -5.449, 21.721], [22.541, -1.596, 21.721], [24.926, -3.347, 21.721], [11.712, -6.851, 21.721], [13.658, -2.997, 21.721], [16.044, -4.749, 21.721], [17.989, -0.895, 21.721], [20.375, -2.647, 21.721], [22.76, -4.398, 21.721], [24.706, -0.545, 21.721], [9.327, -5.099, 21.721]]}, "notes_on_the_results": {"warnings": ["The first layer's atoms have moved sideways against one another by 0.7 Å in rms, so that layer has turned or rearranged under the rest of the film, and the results are for that structure. In PET-MAD this placing takes 2.07 J/m² to part, against a median of 1.92 for all 16."]}, "run_times": ["search of a film's placings with PET-MAD (152 atoms): 125 s on 16 vCPUs (Intel Xeon).", "r²SCAN+rVV10 relaxation of a slab, 5 runs (64 to 152 atoms): 111 to 734 s each on 16 vCPUs (AMD EPYC, Intel Xeon)."]}